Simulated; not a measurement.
{"formula": "GeSi", "crystal": "ordered SiGe", "space_group": "F-43m", "property": "how much a point defect lowers the lattice thermal conductivity", "of": {"defect": "Al on Si's site", "site": "4c (0.25, 0.25, 0.25)", "charge": -1, "unpaired_electrons": 0, "guest's_distance_from_that_site_in_r²SCAN_Å": 0.0, "masses_amu": {"Al": 27.0, "Si": 28.1}, "1e20_per_cm3_as_percent_of_the_atoms": 0.21}, "series": ["Defects on Si's site in ordered SiGe, at a charge of −1, as scatterers of heat", "Al on Si's site in ordered SiGe, at each charge, as a scatterer of heat", "Al on Si's site in different crystals, at a charge of −1, as a scatterer of heat"], "method": {"programs": "VASP 6.6.1 for the forces, phono3py 4.13 for three-phonon scattering and the Boltzmann equation, FourPhonon 1.3 for four-phonon scattering, and our own scripts for the sum over the three lowest branches, isotope scattering (by Tamura's formula), relaxations, force constants and T-matrix", "steps": ["The defect's spin and starting structure were taken from a separate search of ours in VASP, among several structures. By that search's energies in r²SCAN, set against HSE06's band edges, this is its stable charge for Fermi levels from 0.03 to 1.09 eV above the valence-band top, in a gap of 1.09 eV.", "It was relaxed in r²SCAN in supercells of 64 and 216 sites, and from r²SCAN's structure in HSE06 and in PBEsol in 64, each at that method's own lattice constants, in a uniform background charge. Since one k-point can distort a defect in the small supercell, r²SCAN relaxed it there with 4 symmetric ones, and the force that one alone then leaves was taken out of the other two methods' relaxations. Its distances and stretching constants are given for the large supercell in r²SCAN, and for the small one in the other two.", "In each of those, force constants were calculated for the guest and its first neighbours, and for any far-moved or spin-bearing atoms and their neighbours, by moves of ±0.02 Å, with symmetry used for equivalent atoms. In r²SCAN's small supercell that was done for the nearest 17 atoms, out to about the second neighbours, and every method takes the outer ones' part from there. HSE06 and PBEsol take the change from the small supercell to the large one from r²SCAN. Further out, to about 11 Å, the change in the force constants comes from the defect's strain and the pure crystal's third-order constants.", "Each phonon's rate of scattering is the T-matrix's, which holds to all orders for one defect in an endless crystal (after Mingo and others, 2010). It's averaged over the defect's orientations, multiplied by the concentration, and added to the phonon's other rates. A rate that is given for a frequency is a weighted mean over the phonons within about 12% of it, each scaled to it as the fourth power (or within about 20% and as the square, for the pure crystal's). So near a sharp resonance it can be far from the rate at that very frequency. Mass and bonds interfere, so their separate parts don't add up to the whole. A resonance here is a frequency at which one scattering channel's phase shift rises through an odd multiple of π/2, where that channel scatters as strongly as it can. It may be sharp or very broad, and is counted only if the shift goes on by at least 0.1π before it falls back. The shifts are found with the crystal's spectrum smoothed over about 0.2% of its highest frequency, so a resonance that needs a sharper feature of that spectrum, such as a flat band's edge, isn't counted. In 200 tests on coarser grids of frequencies and wavevectors, 96% gave the same result within 3%. In the others the lowest resonance moved by up to 60%, or was found on only one grid.", "The pure crystal was relaxed in each method, at 0 K and with no thermal expansion. HSE06's was relaxed in r²SCAN with the hybrid's change in the forces and stress added, as found in a supercell of 64 atoms.", "Its harmonic force constants come from moving each atom by ±0.02 Å, in r²SCAN in a supercell of 216 atoms. HSE06's and PBEsol's are those, plus the method's own difference from r²SCAN in 64 atoms. Each supercell has one k-point, away from Γ, and a cutoff of 420 eV. The host's Ge has its d shell in the PAW core. The dipoles' long-range part has VASP's Born charges in PBEsol, and the electronic permittivity in r²SCAN from our DFT code.", "Its third- and fourth-order constants were fitted to the forces in small, randomly shaken supercells, in r²SCAN and in PBEsol. HSE06 has no fit of its own. It takes r²SCAN's, with the third order multiplied by 1.01, the ratio of the two methods' cubic forces in one shaken supercell.", "The conductivity is the lattice's alone, with three-phonon, four-phonon and natural isotope scattering, and is a mean over directions unless one is named. Relaxation times were summed over a mesh of 29,791 wavevectors, except in the three lowest branches, which our own script summed over 6,000 distinct ones that crowd towards Γ. There the three- and four-phonon rates are interpolated, with the three-phonon ones near Γ calculated on meshes two and four times as fine. For longer waves than were calculated, both are taken to fall as the square of the frequency. What the full solution of the Boltzmann equation adds to the relaxation times' result was taken from a mesh of 9,261 wavevectors, and the tunnelling between branches was added."], "known_error": "This method missed our pass mark against measurements at 300 K. For 11 impurities that give few free carriers, r²SCAN's added thermal resistivity is typically off by a factor of 1.6, either way, where the mark was 1.5. The worst three are off by 2.5 to 3, and the conductivity itself typically by 22%. Of 21 pairs of their samples that differ clearly, 15 are in the right order. A twelfth impurity gave no result. It's much worse for dopants that give free carriers. For five in Si, 3C-SiC and GaN, the measured added resistivity is typically four times r²SCAN's, and can be far more, probably because the carriers' own scattering is left out. So these values aren't those of a crystal with that many free carriers. The change in the force constants is cut off beyond the nearest atoms, in every method alike. Against r²SCAN's own forces for a frozen sound wave, on ten dopants, that put the bonds' part of the scattering off by about 10% in the middle of the acoustic band, and by a typical factor of 1.5 (2.7 at worst) at the lowest frequencies tested, either way. Against published calculations of 12 defects, r²SCAN's added resistivity is within 40% for nine. For three shallow dopants it's about two to four times smaller than theirs, which we haven't explained."}, "results": {"r²SCAN": {"mean_conductivity_at_300_K_without_free_carriers_W_per_m_K": {"pure": 128, "1e17 per cm³": 128, "1e18 per cm³": 127, "1e19 per cm³": 123, "1e20 per cm³": 98.0, "1e21 per cm³": 50.4}, "defects_per_cm3_that_lower_it_by": {"a tenth": 3.1e+19, "half": 5e+20}, "with_1e20_defects_per_cm3": {"fall_at_300_K_percent": 23, "added_thermal_resistivity_at_300_K_m_K_per_kW": 2.4, "conductivity_at_300_K_with_part_of_the_scattering_W_per_m_K": {"the change of mass alone": 128, "the change of the bonds alone": 97.6}, "other_conductivities_W_per_m_K": {"at 200 K": {"pure": 194, "with_defects": 144}, "at 400 K": {"pure": 95.0, "with_defects": 75.5}, "at 600 K": {"pure": 61.1, "with_defects": 51.5}, "with boundaries that limit free paths to 20 nm, at 300 K": {"pure": 10.5, "with_defects": 9.47}, "with boundaries that limit free paths to 100 nm, at 300 K": {"pure": 29.5, "with_defects": 23.7}, "with boundaries that limit free paths to 1000 nm, at 300 K": {"pure": 73.1, "with_defects": 53.9}}, "below_which_half_of_the_heat_is_carried_by_relaxation_times_at_300_K": {"frequency_THz": {"pure": 2.1}, "free_path_nm": {"pure": 780}}, "mean_scattering_rates_of_phonons_at_300_K_per_ns": {"0.5 THz": {"by_the_defects": 0.0026, "by_their_mass_alone": 2.2e-06, "by_their_bonds_alone": 0.0026, "in_the_pure_crystal": 0.74}, "1 THz": {"by_the_defects": 0.044, "by_their_mass_alone": 3.8e-05, "by_their_bonds_alone": 0.044, "in_the_pure_crystal": 1.9}, "1.5 THz": {"by_the_defects": 0.26, "by_their_mass_alone": 0.00021, "by_their_bonds_alone": 0.27, "in_the_pure_crystal": 2.6}, "2 THz": {"by_the_defects": 1.3, "by_their_mass_alone": 0.00087, "by_their_bonds_alone": 1.3, "in_the_pure_crystal": 4.0}, "3 THz": {"by_the_defects": 28, "by_their_mass_alone": 0.011, "by_their_bonds_alone": 29, "in_the_pure_crystal": 22}, "4 THz": {"by_the_defects": 19, "by_their_mass_alone": 0.012, "by_their_bonds_alone": 19, "in_the_pure_crystal": 33}}}, "lowest_resonance": "none up to 4.8 THz, below which over 90% of the pure crystal's heat is carried", "the_guest's_neighbours": [{"to": "4 Ge", "distance_Å": 2.44, "stretching_constant_eV_per_Å2": 7.3}], "Si's_neighbours_in_the_pure_crystal": [{"to": "4 Ge", "distance_Å": 2.4, "stretching_constant_eV_per_Å2": 7.3}], "principal_stiffnesses_against_moving_that_atom_alone_eV_per_Å2": {"Al": [11.4, 11.4, 11.4], "Si in the pure crystal": [13.1, 13.1, 13.1]}}, "HSE06": {"mean_conductivity_at_300_K_without_free_carriers_W_per_m_K": {"pure": 133, "1e17 per cm³": 133, "1e18 per cm³": 133, "1e19 per cm³": 128, "1e20 per cm³": 100, "1e21 per cm³": 51.4}, "defects_per_cm3_that_lower_it_by": {"a tenth": 2.8e+19, "half": 4.7e+20}, "with_1e20_defects_per_cm3": {"fall_at_300_K_percent": 25, "added_thermal_resistivity_at_300_K_m_K_per_kW": 2.5, "conductivity_at_300_K_with_part_of_the_scattering_W_per_m_K": {"the change of mass alone": 133, "the change of the bonds alone": 99.6}, "other_conductivities_W_per_m_K": {"at 200 K": {"pure": 203, "with_defects": 148}, "at 400 K": {"pure": 99.5, "with_defects": 77.4}, "at 600 K": {"pure": 64.4, "with_defects": 53.2}, "with boundaries that limit free paths to 20 nm, at 300 K": {"pure": 10.7, "with_defects": 9.6}, "with boundaries that limit free paths to 100 nm, at 300 K": {"pure": 30.5, "with_defects": 23.9}, "with boundaries that limit free paths to 1000 nm, at 300 K": {"pure": 75.5, "with_defects": 54.1}}, "below_which_half_of_the_heat_is_carried_by_relaxation_times_at_300_K": {"frequency_THz": {"pure": 2.2}, "free_path_nm": {"pure": 810}}, "mean_scattering_rates_of_phonons_at_300_K_per_ns": {"0.5 THz": {"by_the_defects": 0.0027, "by_their_mass_alone": 2.2e-06, "by_their_bonds_alone": 0.0027, "in_the_pure_crystal": 0.68}, "1 THz": {"by_the_defects": 0.046, "by_their_mass_alone": 3.7e-05, "by_their_bonds_alone": 0.046, "in_the_pure_crystal": 1.9}, "1.5 THz": {"by_the_defects": 0.28, "by_their_mass_alone": 0.00021, "by_their_bonds_alone": 0.28, "in_the_pure_crystal": 2.6}, "2 THz": {"by_the_defects": 1.4, "by_their_mass_alone": 0.00085, "by_their_bonds_alone": 1.4, "in_the_pure_crystal": 3.8}, "3 THz": {"by_the_defects": 32, "by_their_mass_alone": 0.011, "by_their_bonds_alone": 33, "in_the_pure_crystal": 22}, "4 THz": {"by_the_defects": 21, "by_their_mass_alone": 0.012, "by_their_bonds_alone": 21, "in_the_pure_crystal": 30}}}, "lowest_resonance": "none up to 4.9 THz, below which over 90% of the pure crystal's heat is carried", "the_guest's_neighbours": [{"to": "4 Ge", "distance_Å": 2.44, "stretching_constant_eV_per_Å2": 7.6}], "Si's_neighbours_in_the_pure_crystal": [{"to": "4 Ge", "distance_Å": 2.4, "stretching_constant_eV_per_Å2": 7.7}], "principal_stiffnesses_against_moving_that_atom_alone_eV_per_Å2": {"Al": [11.5, 11.5, 11.5], "Si in the pure crystal": [13.5, 13.5, 13.5]}}, "PBEsol": {"mean_conductivity_at_300_K_without_free_carriers_W_per_m_K": {"pure": 107, "1e17 per cm³": 107, "1e18 per cm³": 107, "1e19 per cm³": 103, "1e20 per cm³": 80.5, "1e21 per cm³": 42.0}, "defects_per_cm3_that_lower_it_by": {"a tenth": 2.7e+19, "half": 4.8e+20}, "with_1e20_defects_per_cm3": {"fall_at_300_K_percent": 25, "added_thermal_resistivity_at_300_K_m_K_per_kW": 3.1, "conductivity_at_300_K_with_part_of_the_scattering_W_per_m_K": {"the change of mass alone": 107, "the change of the bonds alone": 80.2}, "other_conductivities_W_per_m_K": {"at 200 K": {"pure": 168, "with_defects": 120}, "at 400 K": {"pure": 77.5, "with_defects": 61.0}, "at 600 K": {"pure": 48.1, "with_defects": 40.6}, "with boundaries that limit free paths to 20 nm, at 300 K": {"pure": 9.7, "with_defects": 8.57}, "with boundaries that limit free paths to 100 nm, at 300 K": {"pure": 26.1, "with_defects": 20.1}, "with boundaries that limit free paths to 1000 nm, at 300 K": {"pure": 61.0, "with_defects": 43.7}}, "below_which_half_of_the_heat_is_carried_by_relaxation_times_at_300_K": {"frequency_THz": {"pure": 1.9}, "free_path_nm": {"pure": 840}}, "mean_scattering_rates_of_phonons_at_300_K_per_ns": {"0.5 THz": {"by_the_defects": 0.0043, "by_their_mass_alone": 2.8e-06, "by_their_bonds_alone": 0.0043, "in_the_pure_crystal": 0.9}, "1 THz": {"by_the_defects": 0.076, "by_their_mass_alone": 4.8e-05, "by_their_bonds_alone": 0.076, "in_the_pure_crystal": 2.1}, "1.5 THz": {"by_the_defects": 0.51, "by_their_mass_alone": 0.00029, "by_their_bonds_alone": 0.51, "in_the_pure_crystal": 2.7}, "2 THz": {"by_the_defects": 4.6, "by_their_mass_alone": 0.0015, "by_their_bonds_alone": 4.7, "in_the_pure_crystal": 7.5}, "3 THz": {"by_the_defects": 42, "by_their_mass_alone": 0.016, "by_their_bonds_alone": 43, "in_the_pure_crystal": 34}, "4 THz": {"by_the_defects": 25, "by_their_mass_alone": 0.013, "by_their_bonds_alone": 25, "in_the_pure_crystal": 35}}}, "lowest_resonance": "none up to 4.4 THz, below which over 90% of the pure crystal's heat is carried", "the_guest's_neighbours": [{"to": "4 Ge", "distance_Å": 2.44, "stretching_constant_eV_per_Å2": 7.2}], "Si's_neighbours_in_the_pure_crystal": [{"to": "4 Ge", "distance_Å": 2.41, "stretching_constant_eV_per_Å2": 7.2}], "principal_stiffnesses_against_moving_that_atom_alone_eV_per_Å2": {"Al": [10.7, 10.7, 10.7], "Si in the pure crystal": [12.3, 12.3, 12.3]}}}, "agreement": "At 300 K, 1e20 of these defects per cm³ lower the mean conductivity by 23% in r²SCAN, 25% in HSE06 and 25% in PBEsol. So the methods roughly agree on the added resistivity, whose largest value is 1.30 times the smallest. Beside that of the Si that it replaces, the guest's mean stiffness is 13% lower in r²SCAN, 15% lower in HSE06 and 13% lower in PBEsol. In every method the change of the bonds alone scatters more than that of mass. None of them has a resonance in the range that was searched.", "structure": {"host": {"cell_in_Å": {"r²SCAN": {"a": 5.553}, "HSE06": {"a": 5.546}, "PBEsol": {"a": 5.56}}, "sites_in_r²SCAN": [["Ge", "4a", 0.0, 0.0, 0.0], ["Si", "4c", 0.25, 0.25, 0.25]], "starting_structure": "a calculated one from the Materials Project"}, "the_guest's_place_in_r²SCAN_as_fractions_of_the_cell": [0.25, 0.25, 0.25], "nearby_atoms_in_r²SCAN_in_Å_from_the_guest_with_x_along_a_and_y_in_the_plane_of_a_and_b": [["Al", 0.0, 0.0, 0.0], ["Ge", -1.41, -1.41, -1.41], ["Ge", 1.41, 1.41, -1.41], ["Ge", 1.41, -1.41, 1.41], ["Ge", -1.41, 1.41, 1.41], ["Si", -2.78, -2.78, -0.02], ["Si", 0.02, -2.78, 2.78], ["Si", -2.78, 0.02, 2.78], ["Si", 2.78, 2.78, -0.02], ["Si", -2.78, -0.02, -2.79], ["Si", 0.02, 2.78, -2.78], ["Si", 2.79, -0.02, 2.78], ["Si", 2.79, -2.78, 0.02], ["Si", -0.02, -2.78, -2.79], ["Si", 2.78, 0.02, -2.78], ["Si", -2.78, 2.79, 0.02], ["Si", -0.02, 2.79, 2.78]]}, "notes": {"on all the methods": ["These values are for this defect alone, spread at random, with no clusters or precipitates. The higher concentrations may be far more than the crystal can dissolve.", "A charged defect comes with free carriers or with other defects that balance its charge, and their own scattering is left out, as is any heat that carriers conduct. For a shallow dopant, the free carriers can scatter more than the dopant does.", "Spin–orbit coupling is left out.", "In r²SCAN, the added resistivity at 1e20 per cm³ changes by 0.85% without the finest mesh of wavevectors, by relaxation times, and by 15% if the second neighbours' own force constants come from the strain alone.", "The real material's atoms are disordered, which scatters phonons strongly. This ordered model conducts much better, so a defect lowers its conductivity by a larger share.", "The pure crystal's own force constants and scattering rates were calculated once beforehand, in 105 core-hours, which the runs below leave out.", "VASP prints its BRMIX warning once in a charged cell's first, rough run, since that starts from neutral atoms' density. That one is harmless."]}, "run_times": ["r²SCAN relaxation in VASP, 2 runs (64 to 216 atoms): 224 to 513 s each on 32 vCPUs (AMD EPYC, Intel Xeon).", "r²SCAN relaxation in VASP (64 atoms): 45 s on 16 vCPUs (AMD EPYC).", "r²SCAN force constants in VASP (64 atoms): 682 s on 16 vCPUs (AMD EPYC).", "the change in the force constants, and the supercell's stability, 4 runs: 1 to 2 s each on 4 vCPUs (AMD EPYC, Intel Xeon).", "r²SCAN force constants in VASP, 2 runs (216 atoms): 1,049 to 1,513 s each on 32 vCPUs (AMD EPYC).", "the T-matrix, and the Boltzmann equation in phono3py, 3 runs: 292 to 310 s each on 16 vCPUs (AMD EPYC, Intel Xeon).", "the scattering's phase shifts, for any resonances, 3 runs: 81 to 92 s each on 16 vCPUs (AMD EPYC, Intel Xeon).", "HSE06 relaxation in VASP (64 atoms): 298 s on 16 vCPUs (AMD EPYC).", "HSE06 force constants in VASP (64 atoms): 1,052 s on 16 vCPUs (AMD EPYC).", "PBEsol relaxation in VASP (64 atoms): 37 s on 16 vCPUs (AMD EPYC).", "PBEsol force constants in VASP (64 atoms): 158 s on 16 vCPUs (AMD EPYC)."]}